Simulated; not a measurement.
{"formula": "BiInTaO6", "space_group": "P4_2nm", "property": "phonon spectrum", "method": {"name": "harmonic phonons by finite displacements in r²SCAN", "program": "Our DFT code for the forces and phonopy 4.13 for the interpolation, with our own scripts for the force constants and sums", "known_error": "In our tests of r²SCAN, 11 of 136 crystals with a measured structure had an imaginary mode, and in 7 crystals whose lowest mode was at 20i to 73i cm⁻¹, VASP's lay within 9 cm⁻¹ of it."}, "notes": ["The force constants are from frozen waves at 6 distinct wavevectors, on a superlattice that is at least 9 Å across.", "The electrons are smeared by 0.15 eV, which weakens any anomaly that comes from the Fermi surface.", "The zone's boundary is listed only where a wave doubles the cell.", "In a metal an imaginary mode can depend on the functional: in our test on a compound without moments, one of about 70i cm⁻¹ in r²SCAN was a real 75 in PBEsol.", "The k-points can move a metal's low modes far: in our tests a denser mesh raised one by half in one metal, and made a large imaginary one real in another.", "The dispersion's lines are in the reciprocal axes of the conventional cell, and run from Γ up to the wave that doubles the primitive cell. A point with * is interpolated, which is least sure for the lowest branches, and can make a real mode imaginary. On a superlattice under 10 Å across, a low mode with * can be off by half or more, as one was in our test of HfVGe. A mode with * that lies below the lowest calculated one may be the interpolation's own error.", "A negative frequency is an imaginary one.", "The vibrations are calculated without spin–orbit coupling, which can shift them with such heavy atoms."], "caution": "Some of these results are doubtful; see the notes after them.", "structure": {"cell": {"a": 4.886, "c": 9.988}, "sites": [["Bi", "2a", 0, 0, 0], ["In", "2a", 0, 0, 0.3275], ["Ta", "2a", 0, 0, 0.667], ["O", "4c", 0.1814, 0.1814, 0.5045], ["O", "4c", 0.1923, 0.1923, 0.8088], ["O", "4c", 0.2103, 0.2103, 0.1648]], "relaxed_in": "r²SCAN", "starting_structure": "a calculated one from the Alexandria database"}, "values": {"has_imaginary_modes": true, "most_imaginary_frequency_cm-1": -423, "most_imaginary_at": "X", "highest_frequency_cm-1": 782, "optical_frequencies_at_gamma_cm-1": [-182, 61, 61, 83, 83, 107, 117, 143, 143, 167, 170, 170, 180, 192, 192, 196, 204, 210, 217, 220, 220, 227, 227, 235, 235, 279, 284, 318, 318, 347, 365, 369, 369, 415, 415, 422, 454, 454, 463, 483, 483, 483, 531, 566, 573, 589, 602, 605, 605, 769, 782], "frequencies_at_zone_boundary_cm-1": {"X": [-423, -423, 71, 71, 87, 87, 102, 102, 112, 112, 119, 119, 138, 138, 156, 156, 190, 190, 202, 202, 212, 212, 221, 221, 229, 229, 244, 244, 269, 269, 318, 318, 336, 336, 361, 361, 394, 394, 447, 447, 455, 455, 470, 470, 505, 505, 519, 519, 593, 593, 653, 653, 769, 769], "R": [-422, -422, 76, 76, 85, 85, 106, 106, 115, 115, 126, 126, 140, 140, 158, 158, 178, 178, 190, 190, 206, 206, 222, 222, 239, 239, 247, 247, 272, 272, 312, 312, 324, 324, 367, 367, 398, 398, 439, 439, 453, 453, 477, 477, 504, 504, 519, 519, 592, 592, 653, 653, 769, 769], "Z": [41, 41, 42, 42, 45, 45, 85, 85, 122, 122, 136, 136, 136, 136, 169, 169, 178, 178, 206, 206, 215, 215, 224, 224, 234, 234, 235, 235, 252, 252, 321, 321, 358, 358, 368, 368, 415, 415, 434, 434, 452, 452, 484, 484, 519, 519, 569, 569, 595, 595, 605, 605, 776, 776], "A": [43, 47, 47, 58, 58, 77, 77, 114, 139, 142, 147, 147, 156, 157, 157, 166, 166, 191, 205, 205, 214, 216, 220, 223, 229, 246, 277, 277, 284, 286, 286, 288, 347, 347, 367, 367, 374, 380, 426, 426, 435, 454, 470, 470, 476, 476, 532, 533, 609, 609, 650, 666, 763, 771], "M": [46, 46, 58, 58, 75, 75, 78, 78, 134, 134, 149, 149, 164, 164, 166, 166, 199, 199, 216, 216, 221, 221, 225, 225, 230, 230, 251, 251, 286, 286, 287, 287, 348, 348, 375, 375, 376, 376, 423, 423, 442, 442, 465, 465, 481, 481, 532, 532, 609, 609, 658, 658, 767, 767]}, "dispersion_cm-1": {"(ζ, 0, 0)": {"ζ = 0": [-182, 0, 0, 0, 61, 61, 83, 83, 107, 117, 143, 143, 167, 170, 170, 180, 192, 192, 196, 204, 210, 217, 220, 220, 227, 227, 235, 235, 279, 284, 318, 318, 347, 365, 369, 369, 415, 415, 422, 454, 454, 463, 483, 483, 483, 531, 566, 573, 589, 602, 605, 605, 769, 782], "ζ = 1/4*": [-342, -229, 44, 60, 72, 75, 82, 83, 94, 102, 127, 130, 138, 146, 155, 176, 181, 187, 199, 207, 209, 214, 217, 225, 227, 232, 240, 248, 259, 286, 300, 305, 331, 343, 361, 378, 404, 407, 429, 439, 455, 461, 477, 491, 504, 517, 543, 549, 586, 596, 628, 632, 771, 779], "ζ = 11/24*": [-426, -412, 68, 71, 84, 89, 102, 104, 110, 113, 116, 120, 137, 140, 149, 162, 189, 191, 202, 203, 212, 213, 218, 224, 228, 229, 244, 245, 265, 274, 312, 323, 330, 343, 355, 366, 394, 396, 445, 447, 455, 457, 471, 471, 503, 509, 519, 520, 592, 594, 652, 652, 769, 770], "ζ = 1/2": [-423, -423, 71, 71, 87, 87, 102, 102, 112, 112, 119, 119, 138, 138, 156, 156, 190, 190, 202, 202, 212, 212, 221, 221, 229, 229, 244, 244, 269, 269, 318, 318, 336, 336, 361, 361, 394, 394, 447, 447, 455, 455, 470, 470, 505, 505, 519, 519, 593, 593, 653, 653, 769, 769]}, "(ζ, ζ, 0)": {"ζ = 0": [-182, 0, 0, 0, 61, 61, 83, 83, 107, 117, 143, 143, 167, 170, 170, 180, 192, 192, 196, 204, 210, 217, 220, 220, 227, 227, 235, 235, 279, 284, 318, 318, 347, 365, 369, 369, 415, 415, 422, 454, 454, 463, 483, 483, 483, 531, 566, 573, 589, 602, 605, 605, 769, 782], "ζ = 1/4*": [-354, -158, -38, 52, 57, 79, 82, 93, 102, 115, 120, 137, 143, 147, 163, 164, 190, 191, 199, 201, 206, 211, 216, 223, 226, 242, 245, 246, 252, 295, 295, 315, 320, 340, 341, 363, 387, 418, 424, 438, 463, 466, 472, 479, 489, 514, 533, 541, 594, 607, 616, 660, 768, 777], "ζ = 1/2": [46, 46, 58, 58, 75, 75, 78, 78, 134, 134, 149, 149, 164, 164, 166, 166, 199, 199, 216, 216, 221, 221, 225, 225, 230, 230, 251, 251, 286, 286, 287, 287, 348, 348, 375, 375, 376, 376, 423, 423, 442, 442, 465, 465, 481, 481, 532, 532, 609, 609, 658, 658, 767, 767]}, "(0, 0, ζ)": {"ζ = 0": [-182, 0, 0, 0, 61, 61, 83, 83, 107, 117, 143, 143, 167, 170, 170, 180, 192, 192, 196, 204, 210, 217, 220, 220, 227, 227, 235, 235, 279, 284, 318, 318, 347, 365, 369, 369, 415, 415, 422, 454, 454, 463, 483, 483, 483, 531, 566, 573, 589, 602, 605, 605, 769, 782], "ζ = 1/4*": [-147, 23, 23, 50, 56, 56, 84, 84, 118, 122, 139, 139, 155, 162, 169, 169, 174, 198, 198, 208, 219, 219, 221, 226, 226, 230, 234, 234, 261, 271, 319, 319, 351, 363, 368, 368, 415, 415, 426, 447, 453, 453, 483, 483, 502, 529, 566, 572, 590, 600, 605, 605, 771, 780], "ζ = 1/2": [41, 41, 42, 42, 45, 45, 85, 85, 122, 122, 136, 136, 136, 136, 169, 169, 178, 178, 206, 206, 215, 215, 224, 224, 234, 234, 235, 235, 252, 252, 321, 321, 358, 358, 368, 368, 415, 415, 434, 434, 452, 452, 484, 484, 519, 519, 569, 569, 595, 595, 605, 605, 776, 776]}}, "density_of_states": {"bin_width_cm-1": 40, "percent_of_modes": [1, 6, 8, 10, 7, 14, 6, 5, 6, 3, 5, 7, 6, 3, 3, 2, 2, 0, 0, 4], "percent_imaginary": 3.7}, "mean_frequency_cm-1": null, "zero_point_energy_meV_per_atom": null, "vibrational_entropy_J_per_K_mol_atoms": null, "isochoric_heat_capacity_J_per_K_mol_atoms": null}, "ground_state": {"method": "r²SCAN", "program": "our DFT code", "energy_above_hull_meV_per_atom": 99, "magnetic_order": "none"}, "notes_on_the_results": {"notes": ["The imaginary modes weren't calculated again with more k-points, although too few can make one where the bands are steep.", "There are imaginary modes at 3 of the 6 wavevectors that were calculated. The lowest calculated mode is 423i cm⁻¹ at X. It has 95% of its kinetic energy on O. O moves furthest. So the crystal, as calculated, would distort at 0 K.", "The sums over the modes don't count as values, since they need every mode to be real. With every imaginary mode, which is 3.7% of all, taken as a real one of the same size, the sums over the zone give a mean frequency of 312 cm⁻¹, a zero-point energy of 58.0 meV per atom, and at 298 K an entropy of 22.7 and a heat capacity of 20.1 J/(K·mol of atoms). The lowest gap in the spectrum runs from 573 to 586 cm⁻¹.", "It's calculated as a metal, without LO–TO splitting, so if the real crystal has a gap, the top of each band of modes may be too low.", "The remaining notes are on the crystal's structure and ground state.", "By the formula's charges, its Bi has a partly filled s shell, so in the real crystal those ions may split into two valences and open a gap. In our tests BaBiO₃, SrBiO₃ and BiO₂ were metals with one Bi site, but had gaps in lower forms with two."]}, "run_times": {"this_property": ["Our DFT code, r²SCAN single point (18 atoms, 256 k-points): 45 s on 4 vCPUs (AMD EPYC).", "Our DFT code, r²SCAN single point, 73 runs: from 19 s (18 atoms, 256 k-points) to 85 s (36 atoms, 128 k-points) on 16 vCPUs, summing to 59 min.", "phonopy, phonon spectrum and thermal properties from given force constants (18 atoms): 2 s on 4 vCPUs (Intel Xeon).", "phonopy, phonon density of states from given force constants (18 atoms): 1 s on 4 vCPUs (Intel Xeon).", "phonopy, phonon dispersion from given force constants (18 atoms): 2 s on 4 vCPUs (Intel Xeon).", "Together these used 16 vCPU-hours."]}}